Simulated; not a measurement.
{"formula": "HfZrN", "space_group": "P3m1", "property": "magnetic moments under pressure", "method": {"name": "r²SCAN, from cells of slightly less and more volume with the shape and atoms relaxed, at 0 K", "program": "dft", "known_error": "In our tests of r²SCAN on three strongly magnetic metals, the net moment's fall with pressure was within 12% of the measured one in two of them, but three times too small in YFe₂, and in 29 crystals whose d ln m/d ln V was 1 or more, another meta-GGA found no magnetic order in half, and typically differed by a factor of two in the rest."}, "notes": ["The values leave out spin–orbit coupling."], "caution": "The crystal's structure or ground state is in some doubt; see the notes after the results.", "values": {"log_moment_slope_with_log_volume": null, "hydrostatic_bulk_modulus_GPa": 166}, "structure": {"cell": {"a": 3.255, "c": 5.215}, "sites": [["Hf", "1a", 0, 0, 0], ["Zr", "1b", "1/3", "2/3", 0.4882], ["N", "1c", "2/3", "1/3", 0.2364]], "relaxed_in": "r²SCAN", "starting_structure": "a calculated one from the Alexandria database"}, "ground_state": {"method": "r²SCAN", "program": "dft", "energy_above_hull_meV_per_atom": 20, "magnetic_order": "ferromagnetic", "kind_of_order_is_decided_in_this_method": false}, "notes_on_the_results": {"notes": ["With 2% less and more volume (steps of 0.02 in ln V), and the shape and atoms relaxed, in the same magnetic order, the pressure changes by +3.46 and −3.17 GPa, which is a bulk modulus of 166 GPa. Each 1% of volume changes a by 0.36% and c by 0.28%.", "The moments are lost when stretched, so no slope is given. From the squeezed cell to the stretched one, the integral of the spin density's size is 0.107, 0.071 and 0.000 μB per atom.", "The remaining notes are on the crystal's structure and ground state.", "DFT often gives a metal weak moments that the real one lacks, so this one's may not be real."]}, "run_times": {"this_property": ["r²SCAN relaxation in a fixed cell, 10 runs (3 atoms, 5,200 k-points, spin-polarised): from 26 s (1 step) to 58 s (4 steps) on 16 vCPUs (AMD EPYC), summing to 7.1 min."]}}